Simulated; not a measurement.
{"formula": "Li3NbO4", "space_group": "I-43m", "property": "point defect", "of": {"defect": "Li vacancy"}, "method": {"name": "r²SCAN supercell at one k-point, searched from several starting structures in PBEsol, corrected for its size, and set against HSE06's band edges, with the energies of the states that are stable or nearly so from a larger supercell of 256 atoms", "program": "VASP 6.6.1, with our DFT code for the band edges and the permittivity, and pydefect 0.10.1 for the correction", "known_error": "This sort of defect wasn't checked systematically, but donors' levels deeper than 0.1 eV were 0.4 eV from measured ones on average, and anion vacancies' 0.6 eV, and localised holes were up to 0.8 eV too deep; formation energies were 0.5 eV off for Schottky and Frenkel pairs, nearly all in halides, and a like calculation of neutral oxygen vacancies was 0.8 eV off; those tests had no larger supercell."}, "notes": ["Only the nearest neighbours are listed, so longer bonds may be left out. In such a compound of Nb, HSE06's gap may be too wide as well as too narrow, and the levels' depths err with it. The edges' error also passes into the formation energies of charged states, and of those with a shallow or localised carrier.", "The remaining notes are on the crystal's structure and ground state.", "In a wide-gap oxide of Ti, V, Nb, Ta, Mo or W, the gap in r²SCAN is typically 0 to 15% below the measured edge of absorption, by our tests."], "caution": "Some of these results are doubtful; see the notes after them.", "values": {"host_band_gap_eV": 5.51, "stable_charges": null, "transition_levels": [{"charges": "+2/+1", "above_valence_band_eV": null, "below_conduction_band_eV": null}, {"charges": "+1/0", "above_valence_band_eV": null, "below_conduction_band_eV": null}, {"charges": "0/-1", "above_valence_band_eV": 1.17, "below_conduction_band_eV": 4.34, "kind": "hole localised at the defect"}], "formation_energy_with_fermi_level_at_valence_band_top_eV": {"+2": 0.76, "+1": null, "0": 2.16, "-1": 3.33}, "formation_energy_with_fermi_level_in_mid_gap_eV": 0.58, "growth_for_these_energies": {"favours_the_defect": "most", "chemical_potentials_from_elements_at_0_K_eV": {"Li": -2.97}, "in_equilibrium_with": ["O₂ gas at 1000 K and 1 bar", "solid LiNbO₃ from the Materials Project"]}, "opposite_growth": {"chemical_potentials_from_elements_at_0_K_eV": {"Li": -0.9}, "in_equilibrium_with": ["solid Li₈Nb₂O₉ from the Materials Project", "solid LiNbO₂ from the Materials Project"], "adds_to_formation_energy_eV": 2.07}, "unpaired_electrons": {"+2": 1, "+1": 0, "0": 1, "-1": 0}, "capture_of_a_carrier": {"charge_before": 0, "captures": "electron", "zero_phonon_line_eV": 4.34, "relaxation_energy_eV": 1.59, "mean_phonon_energy_meV": 61, "huang_rhys_factor": 26.2, "classical_barrier_to_nonradiative_capture_eV": 1.19, "emission_peak_if_radiative_eV": 2.75, "emission_width_at_300_K_eV": 0.81}}, "structure": {"cell": {"a": 8.397}, "sites": [["Li", "24g", 0.1211, 0.1211, 0.3937], ["Nb", "8c", 0.3594, 0.3594, 0.3594], ["O", "8c", 0.1134, 0.1134, 0.1134], ["O", "24g", 0.123, 0.123, 0.6372]], "relaxed_in": "r²SCAN", "starting_structure": "a measured one from the Crystallography Open Database"}, "ground_state": {"method": "r²SCAN", "program": "our DFT code", "energy_above_hull_meV_per_atom": 0, "magnetic_order": "none"}, "notes_on_the_results": {"notes": ["Charges from +3 to −1 were calculated, in a supercell of 128 atoms whose images lie 11.9 Å apart. There, at one mean-value k-point, away from Γ, VASP relaxed 14 defect structures with PBEsol, and then, with r²SCAN, the best at each charge that the defect held. A relaxation stops, often at its first step in the second functional, once it is predicted to gain under 4 meV more in the first or 8 meV in the second, and that gain is counted. One that runs out of steps may have up to 50 meV left. The size correction (after Kumagai and Oba) uses a static permittivity of 17.3.", "Aligned by the mean electrostatic potential, HSE06's valence-band top lies 0.73 eV below r²SCAN's, and its conduction-band bottom 0.32 eV above r²SCAN's, whose gap is 4.47 eV with the supercell's settings. Unless it is said below, a deep level stays put while those edges move, so its depth changes by that edge's shift.", "With r²SCAN, VASP also relaxed the states that are stable or nearly so in a larger supercell, of 256 atoms whose images lie 14.5 Å apart, and corrected them likewise. That changed their energies by +0.05 eV at +2, 0.00 eV at +1, −0.01 eV at 0 with the hole trapped and −0.01 eV at −1. The results include those changes, while the structures, the relaxation that follows a capture and any other state's energy are the first cell's. Counting from the valence-band top, the first cell alone gave (+2/0) unsettled at 0.73 eV; (0/−1) at 1.17 eV.", "The charges' crossing (+2/−1) lies 0.86 eV above the valence-band top. At the level (0/−1) the hole is localised on a single O (one with 4 Li and 1 Nb neighbours). Its energy is taken from the orbital that it empties, in the distorted cell with that orbital filled, since r²SCAN would spread it out, and moves with the valence-band top from r²SCAN to HSE06.", "At a charge of −1, its 6 nearest O (at first 2.05 to 2.36 Å away) move about 0.1 Å outwards. At a charge of +2, with one unpaired electron and 78% of the atoms' spin on two O, one O atom nearby moves 1.7 Å towards the site, and then has 1 O at 1.36 Å. At a charge of 0 the defect has the localised hole. 75% of its orbital is on one O, with 11% on another O nearby. The first O's bond to Nb, of 1.86 Å, lengthens by 0.23 Å, and its 4 bonds to Li, of 1.95 to 2.17 Å, change by between −0.01 and +0.18 Å.", "At a charge of +1 it or the atoms near it can rearrange, but the best such structure that was found misses being stable by 0.48 eV where it comes nearest: its 6 nearest O (at first 2.05 to 2.36 Å away) move by up to 0.1 Å outwards and 0.6 Å inwards, and two O have formed a bond of 1.52 Å.", "At a charge of 0 the defect can capture an electron from the conduction-band bottom, which frees 4.34 eV. The atoms then move, by 2.8 amu^½ Å in mass-weighted distance, and give 1.59 eV to phonons, so the emission peaks at 2.75 eV. Of that relaxation, 0.37 eV is the correction for the cell's size, mostly for the ions' polarisation beyond it. The motion and its forces are only those within the cell. By the forces that set off that motion, the phonons' mean energy is 61 meV, and so the Huang–Rhys factor is 26. That makes the band 0.73 eV wide at half its height in the cold, and 0.81 eV at 300 K. The two states' parabolas cross 1.2 eV up, which is the classical barrier to capture without light. Any error in HSE06's gap passes into these energies. Stiff modes rule the phonons' mean energy, so the Huang–Rhys factor is a lower bound. The electron is taken from its band's edge, though by this method it first traps itself in this crystal, by 0.64 eV, which would lower the zero-phonon line by as much. In our tests in GaN, this method's emission peaks were 0.15 to 0.9 eV too low.", "These further numbers aren't settled. A state at a charge of +3 isn't counted, since this method can't put a further, loosely held hole on the same footing as the trapped first one. If it is counted, then by r²SCAN's own states, at +3, +2, +1 and −1, without the trapped one, (+3/+2) lies 0.37 eV above the valence-band top.", "The closed shell at a charge of +1 came out unstable beside a stable open one, from whose structure it wasn't started. So a lower form or spin of it may have been missed, and its energy and levels aren't settled. By this method a hole also traps itself in the perfect crystal, by 0.74 eV, so no more than the rest of its depth binds it to the defect.", "These numbers aren't settled, and are only for information. The charges that came out stable are +2, 0 and −1. With the Fermi level at the valence-band top, the formation energy came out at 1.94 eV at a charge of +1. Counted from the valence-band top, the runs put the level (+2/0) at 0.70 eV.", "O₂ is taken as no richer than at 1000 K and 1 bar, and all else is at 0 K. With the Fermi level less than 2.18 eV below the conduction-band bottom its energy is below zero, so it would form until it had pushed the Fermi level back."]}, "run_times": {"this_property": ["Our DFT code, r²SCAN single point (32 atoms, 32 k-points): 11 s on 4 vCPUs (AMD EPYC).", "Our DFT code, HSE06 single point with band energies (32 atoms, 3×3×3 k-mesh, bands at 3 k-points): 59 s on 16 vCPUs (AMD EPYC).", "Our DFT code, r²SCAN single point with band energies (32 atoms, 4×4×4 k-mesh, bands at 4 k-points): 7 s on 4 vCPUs (AMD EPYC).", "Our DFT code, r²SCAN DFPT Γ-point phonons, permittivity and Born charges with their ground state (32 atoms, 32 k-points, further k-points of its own for the field's response): 29 s on 16 vCPUs (AMD EPYC).", "pydefect, finite-size charge corrections, 28 runs: 2 to 4 s each on 4 vCPUs (AMD EPYC), summing to 76 s.", "Its runs, timed or not, include those on the perfect crystal, and any on an element, but not those behind its hull of competing phases."]}}